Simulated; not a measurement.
{"formula": "AgInS2", "space_group": "I-42d", "property": "the gap in a hybrid whose exact exchange follows the crystal's screening at every distance", "method": {"name": "a range-separated dielectric-dependent hybrid, starting from the crystal as relaxed in r²SCAN", "program": "dft", "run_in": "DD-RSH-CAM with spin–orbit coupling", "in_general": "DD-RSH-CAM (Chen et al., 2018, Phys. Rev. Materials 2, 073803) has full exact exchange at short range, and at long range a share 1/ε∞, by r²SCAN. Elements beyond Ni bring spin–orbit coupling, except beside some lanthanides. Zero-point motion is omitted. On 37 semiconductors without O or Cu, at measured cells, its mean error was 0.16 eV, and plain HSE06's 0.22. Many oxides' gaps are 0.5 to 1 eV too wide. The DFT code gives the permittivity, the screening and the levels. Our own scripts fit the range, and find the band edges, taking levels between the k-mesh's points from a like hybrid of shorter range."}, "notes": ["The DFT code calculated the crystal as relaxed in r²SCAN, with no atom moved, and made its orbitals self-consistent in the dielectric-dependent hybrid DD-RSH-CAM. Here its share of exact exchange falls from 100% at short range to 15.1% at long range, and the rest is PBE's. The share is half way down when two electrons are 0.39 Å apart."], "structure": {"cell": {"a": 5.897, "c": 11.328}, "sites": [["Ag", "4a", 0, 0, 0], ["In", "4b", 0, 0, 0.5], ["S", "8d", 0.2618, 0.25, 0.125]], "relaxed_in": "r²SCAN", "starting_structure": "a measured one from the Crystallography Open Database"}, "values": {"band_gap_by_DD-RSH-CAM_in_eV": 1.94, "excess_of_the_least_direct_gap_over_the_band_gap_by_DD-RSH-CAM_in_eV": 0, "electronic_permittivity_by_r²SCAN": 6.61, "inverse_range_of_the_screening_in_Å⁻¹": 1.22}, "notes_on_the_results": {"notes": ["The share at long range is the inverse of the electronic permittivity, which by perturbation theory in r²SCAN is 6.61, the mean of the principal values 6.59, 6.62 and 6.62.", "The inverse range, μ = 1.22 Å⁻¹, is fitted to the screening, as calculated at 786 wavevectors in the random-phase approximation on r²SCAN's bands.", "Band gap in DD-RSH-CAM, with spin–orbit coupling: 1.94 eV, direct, at Γ. Without the coupling the band gap is 1.95 eV."]}, "run_times": {"this_calculation": ["r²SCAN DFPT permittivity and Born charges with their ground state (8 atoms, 147 k-points, 147-point k-mesh for the density and further k-points of its own for the field's response): 27 s on 16 vCPUs (AMD EPYC).", "RPA@r²SCAN dielectric matrix at one q-point with its ground state (8 atoms, 4 k-points, 822 empty bands, 150 eV screening cutoff): 30 s on 16 vCPUs (Intel Xeon).", "DD-RSH-CAM single point (8 atoms, 75 k-points): 67 s on 16 vCPUs (Intel Xeon).", "DD-RSH-CAM's screened stand-in single point with band energies (8 atoms, 75 k-points, bands at 2 k-points): 31 s on 16 vCPUs (AMD EPYC).", "r²SCAN+SOC single point with band energies (8 atoms, 75 k-points, with a search for the band edges over many further k-points): 19 s on 16 vCPUs (Intel Xeon).", "DD-RSH-CAM+SOC single point (8 atoms, 75 k-points): 4.0 min on 16 vCPUs (Intel Xeon).", "Together these used 1.8 vCPU-hours."]}}